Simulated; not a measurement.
{"title": "an adsorbed TaOCl₂ taking Cl from the terrace, and leaving as TaOCl₃, on Ta(110) with 4 Cl on the cell's terrace", "sort": "a metal adatom's uptake of a ligand, and its desorption", "process": "chemical etching, by neutral molecules or atoms in a vacuum, with no ions, light or solvent", "equation": "*TaOCl₂ + *Cl → TaOCl₃(g)", "notation": "A star marks an atom or group that is bound to the metal, and (g) one molecule in the gas. The adatom is written with every ligand that touches it, whether or not that also touches the terrace.", "surface": "Ta(110), with one Ta adatom as *TaOCl₂, and 4 further Cl on the terrace in each cell (3.3 per nm²). A learned potential relaxed 240 arrangements, and DFT 3 of the lowest that have just those ligands on the adatom, a further Cl near it and a whole terrace. The lowest that kept those ligands and the terrace in DFT began the search for paths. But the energies count from a form that r²SCAN+rVV10 puts about 0.16 eV lower. It came from a later check, which compared the minima that DFT had already met with any new ones that a learned potential proposed and DFT relaxed, with the further Cl at any distance. Another may be lower still.", "series": [{"series": "A metal's adatom takes a ligand from the terrace and desorbs (the element that it takes: Cl; the atoms of that element that it already has: 2; its other ligands, which are O atoms: 1; the atoms of that element on the cell's terrace: 4)", "what_changes": "the metal and its face", "here": "Ta on Ta(110)"}, {"series": "A metal's adatom takes a ligand from the terrace and desorbs (the metal and its face: Ta on Ta(110); the atoms of that element that it already has: 2; its other ligands, which are O atoms: 1; the atoms of that element on the cell's terrace: 4)", "what_changes": "the element that it takes", "here": "Cl"}, {"series": "A metal's adatom takes a ligand from the terrace and desorbs (the metal and its face: Ta on Ta(110); the element that it takes: Cl; its other ligands, which are O atoms: 1; the atoms of that element on the cell's terrace: 4)", "what_changes": "the atoms of that element that it already has", "here": 2}, {"series": "A metal's adatom takes a ligand from the terrace and desorbs (the metal and its face: Ta on Ta(110); the element that it takes: Cl; the atoms of that element that it already has: 2; the atoms of that element on the cell's terrace: 4)", "what_changes": "its other ligands, which are O atoms", "here": 1}, {"series": "A metal's adatom takes a ligand from the terrace and desorbs (the metal and its face: Ta on Ta(110); the element that it takes: Cl; the atoms of that element that it already has: 2; its other ligands, which are O atoms: 1)", "what_changes": "the atoms of that element on the cell's terrace", "here": 4}], "method": {"slab": "The slab was cut from the bulk crystal, with 4 atomic layers. The lowest 2 are held at the bulk's places. For this record DFT relaxed all but the 32 held atoms of the slab's 72 (Ta₆₅OCl₆), in a periodic cell of 11.41 by 11.41 Å at 109° (1.23 nm²) that is 25 Å high.", "dft": "Plane-wave PAW DFT, with a cutoff of 540 eV (around which the plane waves fade out), a 3×3 mesh of k-points shifted from Γ by 0.5 and 0.5 of a step, Gaussian smearing of 0.2 eV and a dipole correction. Each gas is one molecule in a box, at the same cutoff. Structures were converged on r²SCAN+rVV10's own forces, to 0.03 eV/Å unless a doubt says otherwise, by our optimiser, in which a learned potential only chooses the next point. Each energy is then a single point with a search for lower electronic states, magnetic ones included. The values in rev-vdW-DF2 and RPBE are such single points on r²SCAN+rVV10's structures, and not those methods' own minima or saddles. RPBE has no dispersion term, so can put a state that dispersion binds, as it does a large adsorbed molecule, far too high.", "search": "Paths were searched with the potential PET-MAD (PET-MAD-S 1.6, learned from r²SCAN without spin), with D3(BJ) added. From 2 choices of reacting atoms it relaxed 418 poses with the bonds half made, tried to climb from 8 of them to saddles, and drove the bonds from 40 other starts, and found 39 paths, repeats included. The choices were of these sorts: with Cl pulled along the terrace; with Cl pulled off the terrace. 2 of the lowest paths were then tried in DFT. Each saddle has a negative curvature in DFT, and was followed down on both sides. A lower path, or another reaction altogether, may exist. Beside those counts, a second search from 40 new starts, with another learned potential, offered DFT one further path. A further search with the first potential set a terrace's Cl down all around the group, and pulled it in from 5 places where it came to rest. That gave no path, or none that looked clearly better, for DFT to follow. The path from those searches leaves out a move of over 1 Å on the terrace. So a learned potential tried 350 hops, turns and uptakes, in search of a whole route, with any minima that the terrace's symmetry or an exchange of like atoms relates taken as one. DFT sized 2 routes, by a few steps of relaxation at new minima, and across the proposed modes of new saddles. The record gives the best that DFT then followed, with each saddle converged and followed down on both sides. Not every saddle's vibrations were calculated, and at those without, only a few directions were tested for a second negative curvature.", "zero_point_terms": "They are harmonic, from the vibrations of 8 atoms at and around the reacting bonds, with all the others held.", "warnings": "The optimiser's points go through the program's interface for dynamics, which can warn of a trajectory's energy whenever the search jumps to an unrelated structure. A real change of electronic state at a given structure shows against its single point, and is then listed as a doubt."}, "known_errors": ["This sort of step hasn't been checked against measurements. In a related check of 14 measured bonds of H, O, Cl and I atoms to metals, r²SCAN+rVV10 overbound by a mean 12% (28% in the four with a halogen), where RPBE erred by 5%.", "In 25 such steps whose site and path were searched again, from other seeds and harder, the barrier moved by a mean 0.09 eV (16%). It fell by 0.1 to 0.2 eV in four, and rose by 0.1 to 0.5 eV in six. ", "Energies are electronic ones, extrapolated to no smearing, with no zero-point, thermal or entropy terms and no spin–orbit coupling. They hold for this slab and coverage, and the slab's size wasn't varied for this case.", "The adatom stands for one that a step edge, an ion or earlier etching has supplied, and the cost of making it isn't included. Real metals often etch through a thicker reacted layer, or as dimers and trimers, which weren't calculated."], "doubts": ["Some of these results are doubtful; see the notes after them."], "reacting_bonds": {"mechanism_searched": "The adatom binds one more Cl, which may also stay bound to the terrace. The path ends at the adsorbed TaOCl₃, if that has a minimum, and the desorption is then given only as an energy.", "bonds_to_form": ["Ta65–Cl69"], "bonds_free_to_break_or_stay": ["Ta51–Cl69", "Ta52–Cl69", "Ta63–Cl69"]}, "outcome": "Three saddles were found on the path. The step's largest rise is from the surface before the step to the products apart. At the path's end the new ligand is on 3 terrace atoms.", "values": [{"quantity": "barrier", "definition": "The energy of saddle 3 less that of the surface before the step. It's the path's largest rise from a minimum to a later saddle.", "eV": {"r²SCAN+rVV10": 0.9, "rev-vdW-DF2": 0.78, "RPBE": 0.85}, "agreement": "The slab's 2 methods with dispersion span 0.12 eV, or 13% of r²SCAN+rVV10's value.", "zero_point_term_to_add_eV": {"r²SCAN+rVV10": -0.01}}, {"quantity": "reverse barrier", "definition": "The energy of saddle 3 less that of the path's end. It's the largest such rise on the way back from the path's end, from a minimum that has the new bond, and before any clearly lower one that lacks it.", "eV": {"r²SCAN+rVV10": 0.14, "rev-vdW-DF2": 0.14, "RPBE": 0.12}, "agreement": "The slab's 2 methods with dispersion span 0.00 eV, or 0% of r²SCAN+rVV10's value.", "zero_point_term_to_add_eV": {"r²SCAN+rVV10": -0.01}}, {"quantity": "largest rise", "definition": "Each method's own largest rise from one state to a later one, between the reactants and the products, among the states that it calculated. In r²SCAN+rVV10 it's from the surface before the step to the products apart.", "eV": {"r²SCAN+rVV10": 5.24, "rev-vdW-DF2": 4.47, "RPBE": 2.6}, "agreement": "The slab's 2 methods with dispersion span 0.77 eV, or 15% of r²SCAN+rVV10's value.", "zero_point_term_to_add_eV": {"r²SCAN+rVV10": -0.01}}, {"quantity": "reaction energy", "definition": "The energy of the products apart less that of the surface before the step. It's negative where the step releases energy. The surface after is the lowest of 3 relaxed forms.", "eV": {"r²SCAN+rVV10": 5.24, "rev-vdW-DF2": 4.47, "RPBE": 2.6}, "agreement": "The slab's 2 methods with dispersion agree on the sign, and span 0.77 eV, or 15% of r²SCAN+rVV10's value. RPBE, without dispersion, has the same sign as r²SCAN+rVV10.", "zero_point_term_to_add_eV": {"r²SCAN+rVV10": -0.01}}, {"quantity": "reaction energy before anything leaves", "definition": "The energy of the path's end less that of the surface before the step. The path's end may not be the adsorbed product's lowest form.", "eV": {"r²SCAN+rVV10": 0.76, "rev-vdW-DF2": 0.65, "RPBE": 0.73}, "agreement": "The slab's 2 methods with dispersion agree on the sign, and span 0.11 eV, or 14% of r²SCAN+rVV10's value. RPBE, without dispersion, has the same sign as r²SCAN+rVV10.", "zero_point_term_to_add_eV": {"r²SCAN+rVV10": -0.01}}, {"quantity": "desorption energy of what leaves", "definition": "The energy of the products apart less that of the path's end. It includes the surface's relaxation afterwards, and no barrier to it was searched for. The path's end may not be the adsorbed product's lowest form.", "eV": {"r²SCAN+rVV10": 4.48, "rev-vdW-DF2": 3.82, "RPBE": 1.87}, "agreement": "The slab's 2 methods with dispersion agree on the sign, and span 0.66 eV, or 15% of r²SCAN+rVV10's value. RPBE, without dispersion, has the same sign as r²SCAN+rVV10.", "zero_point_term_to_add_eV": {"r²SCAN+rVV10": 0.0}}, {"quantity": "reaction energy to the lowest adsorbed product found", "definition": "The energy of the lowest adsorbed product found, less that of the surface before the step. It came from a later check, which compared the minima that DFT had already met with any new ones that a learned potential proposed and DFT relaxed. No path to it is given. In it the adatom is on 3 terrace atoms, and has O at 2.05 Å (on 3 terrace atoms), Cl at 2.34 Å (clear of the terrace), Cl at 2.49 Å (on 2 terrace atoms) and Cl at 2.49 Å (on 2 terrace atoms).", "eV": {"r²SCAN+rVV10": 0.43, "rev-vdW-DF2": 0.29, "RPBE": 0.26}, "agreement": "The slab's 2 methods with dispersion agree on the sign, and span 0.14 eV, or 33% of r²SCAN+rVV10's value. RPBE, without dispersion, has the same sign as r²SCAN+rVV10."}, {"quantity": "desorption energy from the lowest adsorbed product found", "definition": "The energy of the products apart less that of this adsorbed product. No barrier to it was searched for.", "eV": {"r²SCAN+rVV10": 4.81, "rev-vdW-DF2": 4.18, "RPBE": 2.34}, "agreement": "The slab's 2 methods with dispersion agree on the sign, and span 0.63 eV, or 13% of r²SCAN+rVV10's value. RPBE, without dispersion, has the same sign as r²SCAN+rVV10."}], "rate_constants": {"about": "log₁₀ of rates in s⁻¹ over one saddle at one site, by harmonic transition-state theory. Each takes its method's energies, and r²SCAN+rVV10's quantum vibrations of the atoms that the zero-point terms cover, with those under 50 cm⁻¹ raised to that. The spread is that of the methods with dispersion. It isn't the whole error, since tunnelling, other paths, anharmonic motion and the other atoms' entropy are left out. None is given where a barrier is too low for the theory, or from a molecule that the method binds by under 3kT. They haven't been checked against measurements, and aren't rates of growth or etching.", "tables": [{"of": "From the surface before the step over saddle 3. The products lie above this saddle, so the whole step can be far slower.", "rates": [{"celsius": 25, "log10_per_second": {"r²SCAN+rVV10": -2.5, "rev-vdW-DF2": -0.5, "RPBE": -1.5}, "spread_in_decades": 2.0}, {"celsius": 250, "log10_per_second": {"r²SCAN+rVV10": 4.1, "rev-vdW-DF2": 5.2, "RPBE": 4.6}, "spread_in_decades": 1.1}, {"celsius": 600, "log10_per_second": {"r²SCAN+rVV10": 7.6, "rev-vdW-DF2": 8.2, "RPBE": 7.9}, "spread_in_decades": 0.6}]}, {"of": "Backwards from the path's end over saddle 3.", "rates": [{"celsius": 25, "log10_per_second": {"r²SCAN+rVV10": 10.1, "rev-vdW-DF2": 10.2, "RPBE": 10.5}, "spread_in_decades": 0.1}, {"celsius": 250, "log10_per_second": {"r²SCAN+rVV10": 11.1, "rev-vdW-DF2": 11.2, "RPBE": 11.3}, "spread_in_decades": 0.1}, {"celsius": 600, "log10_per_second": {"r²SCAN+rVV10": 11.7, "rev-vdW-DF2": 11.7, "RPBE": 11.8}, "spread_in_decades": 0.0}]}]}, "notes": ["In the surface after the step the other adsorbed Cl atoms are in the lowest arrangement that was relaxed for this record, so the energies to the gas include their rearranging."], "states": {"about": "All of these are r²SCAN+rVV10's, unless a key names another method. An atom's number is its place in the cell, and a bonded neighbour is any atom within about 1.3 times the sum of the covalent radii, which at a saddle can be a mere contact. Energies count from the surface before the step, with any arriving gas far away. An imaginary wavenumber is from DFT's curvature along a direction that the optimiser's model gave, so its size is a lower limit. Where a molecule has no bound empty level, its LUMO is a state of its box. A d band's centre is taken from 10 eV below the Fermi level to 5 eV above. The dipole is the whole cell's, and is positive where its positive end is on top.", "in_order": [{"state": "the surface before the step", "is": "a minimum", "energy_eV": 0.0, "lengths_Å": {"Ta65–Cl69": 5.44, "Ta51–Cl69": 2.55, "Ta52–Cl69": 4.38, "Ta63–Cl69": 2.87}, "bonded_neighbours_Å": {"Ta51": "Cl69 2.55, 10 Ta at 2.75 to 3.55", "Ta52": "Cl68 2.56, 11 Ta at 2.75 to 3.46", "Ta63": "Cl72 2.61, Cl69 2.87, 10 Ta at 2.74 to 3.40", "Ta65": "O66 1.94, Cl67 2.33, Cl68 2.68, Ta49 2.70, Ta64 2.79, Ta61 2.93, Ta52 3.27", "Cl69": "Ta62 2.54, Ta51 2.55, Ta50 2.82, Ta63 2.87"}, "bader_charges_e": {"Ta51": 0.09, "Ta52": 0.19, "Ta63": 0.22, "Ta65": 1.06, "Cl69": -0.72}, "work_function_eV": 4.64, "d_band_centres_from_the_fermi_level_eV": {"Ta51": 0.47, "Ta52": 0.55, "Ta63": 0.57, "Ta65": 0.29}, "dipole_e_Å": 0.26}, {"state": "the path's start", "is": "a minimum", "energy_eV": 0.0, "lengths_Å": {"Ta65–Cl69": 5.44, "Ta51–Cl69": 2.55, "Ta52–Cl69": 4.38, "Ta63–Cl69": 2.87}}, {"state": "saddle 1", "is": "a saddle", "energy_eV": 0.34, "lengths_Å": {"Ta65–Cl69": 5.67, "Ta51–Cl69": 2.58, "Ta52–Cl69": 4.26, "Ta63–Cl69": 2.67}, "angles_deg": {"Ta51–Cl69–Ta65": 109, "Ta52–Cl69–Ta65": 148, "Ta63–Cl69–Ta65": 130}, "imaginary_wavenumber_per_cm": 80, "bonded_neighbours_Å": {"Ta51": "Cl69 2.58, 10 Ta at 2.76 to 3.53", "Ta52": "Cl68 2.55, 11 Ta at 2.76 to 3.46", "Ta63": "Cl69 2.67, 10 Ta at 2.74 to 3.43", "Ta65": "O66 1.94, Cl67 2.33, Cl68 2.68, Ta49 2.69, Ta64 2.80, Ta61 2.93, Ta52 3.29", "Cl69": "Ta62 2.54, Ta51 2.58, Ta63 2.67"}, "bader_charges_e": {"Ta51": 0.11, "Ta52": 0.19, "Ta63": 0.11, "Ta65": 1.06, "Cl69": -0.72}, "work_function_eV": 4.65, "dipole_e_Å": 0.25, "other_bonds_since_the_reactants": "Ta63–Cl72 parted"}, {"state": "intermediate 1", "is": "a minimum", "energy_eV": 0.11, "lengths_Å": {"Ta65–Cl69": 5.49, "Ta51–Cl69": 2.62, "Ta52–Cl69": 4.16, "Ta63–Cl69": 2.56}, "bonded_neighbours_Å": {"Ta51": "Cl69 2.62, Cl71 2.91, 10 Ta at 2.79 to 3.48", "Ta52": "Cl68 2.55, 11 Ta at 2.78 to 3.45", "Ta63": "Cl69 2.56, 10 Ta at 2.72 to 3.36", "Ta65": "O66 1.94, Cl67 2.33, Cl68 2.68, Ta49 2.70, Ta64 2.79, Ta61 2.93, Ta52 3.28", "Cl69": "Ta62 2.55, Ta63 2.56, Ta51 2.62"}, "bader_charges_e": {"Ta51": 0.19, "Ta52": 0.2, "Ta63": 0.15, "Ta65": 1.06, "Cl69": -0.72}, "work_function_eV": 4.64, "dipole_e_Å": 0.26, "other_bonds_since_the_reactants": "Ta51–Cl71 and Ta54–Cl72 formed, and Ta50–Cl69 and Ta63–Cl72 parted"}, {"state": "saddle 2", "is": "a saddle", "energy_eV": 0.6, "lengths_Å": {"Ta65–Cl69": 4.42, "Ta51–Cl69": 2.52, "Ta52–Cl69": 3.31, "Ta63–Cl69": 2.49}, "angles_deg": {"Ta51–Cl69–Ta65": 104, "Ta52–Cl69–Ta65": 47, "Ta63–Cl69–Ta65": 80}, "imaginary_wavenumber_per_cm": 87, "bonded_neighbours_Å": {"Ta51": "Cl69 2.52, Cl71 2.77, 10 Ta at 2.80 to 3.50", "Ta52": "Cl68 2.55, 11 Ta at 2.82 to 3.40", "Ta63": "Cl69 2.49, 10 Ta at 2.74 to 3.35", "Ta65": "O66 1.93, Cl67 2.33, Cl68 2.66, Ta49 2.71, Ta64 2.80, Ta61 2.94, Ta52 3.25", "Cl69": "Ta63 2.49, Ta51 2.52"}, "bader_charges_e": {"Ta51": 0.31, "Ta52": 0.23, "Ta63": 0.16, "Ta65": 1.07, "Cl69": -0.69}, "work_function_eV": 4.67, "dipole_e_Å": 0.24, "other_bonds_since_the_reactants": "Ta51–Cl71 and Ta54–Cl72 formed, and Ta50–Cl69, Ta62–Cl69 and Ta63–Cl72 parted"}, {"state": "intermediate 2", "is": "a minimum", "energy_eV": 0.43, "lengths_Å": {"Ta65–Cl69": 4.0, "Ta51–Cl69": 2.51, "Ta52–Cl69": 2.64, "Ta63–Cl69": 2.56}, "other_bonds_since_the_reactants": "Ta51–Cl71 and Ta54–Cl72 formed, and Ta50–Cl69, Ta54–Cl71, Ta62–Cl69 and Ta63–Cl72 parted"}, {"state": "saddle 3", "is": "a saddle", "energy_eV": 0.9, "lengths_Å": {"Ta65–Cl69": 3.12, "Ta51–Cl69": 3.34, "Ta52–Cl69": 2.62, "Ta63–Cl69": 2.56}, "angles_deg": {"Ta51–Cl69–Ta65": 129, "Ta52–Cl69–Ta65": 74, "Ta63–Cl69–Ta65": 123}, "imaginary_wavenumber_per_cm": 71, "bonded_neighbours_Å": {"Ta51": "Cl71 2.61, 10 Ta at 2.80 to 3.40", "Ta52": "Cl68 2.57, Cl69 2.62, 11 Ta at 2.83 to 3.47", "Ta63": "Cl69 2.56, 10 Ta at 2.74 to 3.37", "Ta65": "O66 1.96, Cl67 2.32, Cl68 2.64, Ta49 2.65, Ta61 2.84, Ta64 2.90, Ta52 3.47", "Cl69": "Ta63 2.56, Ta52 2.62, Ta64 2.73"}, "bader_charges_e": {"Ta51": 0.18, "Ta52": 0.27, "Ta63": 0.03, "Ta65": 1.18, "Cl69": -0.73}, "work_function_eV": 4.52, "dipole_e_Å": 0.34, "other_bonds_since_the_reactants": "Ta51–Cl71, Ta54–Cl72 and Ta64–Cl69 formed, and Ta50–Cl69, Ta54–Cl71, Ta62–Cl69 and Ta63–Cl72 parted"}, {"state": "the path's end", "is": "a minimum", "energy_eV": 0.76, "lengths_Å": {"Ta65–Cl69": 2.51, "Ta51–Cl69": 3.79, "Ta52–Cl69": 2.7, "Ta63–Cl69": 2.86}, "bonded_neighbours_Å": {"Ta51": "Cl71 2.73, 10 Ta at 2.79 to 3.38", "Ta52": "Cl68 2.60, Cl69 2.70, 11 Ta at 2.79 to 3.41", "Ta63": "10 Ta at 2.75 to 3.33, Cl69 2.86", "Ta65": "O66 1.98, Cl67 2.31, Cl69 2.51, Cl68 2.71, Ta49 2.69, Ta64 2.86, Ta61 2.94, Ta52 3.41", "Cl69": "Ta65 2.51, Ta64 2.67, Ta52 2.70, Ta63 2.86"}, "bader_charges_e": {"Ta51": 0.09, "Ta52": 0.24, "Ta63": -0.04, "Ta65": 1.31, "Cl69": -0.73}, "work_function_eV": 4.43, "dipole_e_Å": 0.4, "other_bonds_since_the_reactants": "Ta51–Cl71, Ta54–Cl72 and Ta64–Cl69 formed, and Ta50–Cl69, Ta54–Cl71, Ta62–Cl69 and Ta63–Cl72 parted"}, {"state": "the surface after the step", "is": "a minimum", "bonded_neighbours_Å": {"Ta51": "Cl72 2.52, 10 Ta at 2.77 to 3.53", "Ta52": "10 Ta at 2.76 to 3.30", "Ta63": "10 Ta at 2.77 to 3.30, Cl72 2.82"}, "bader_charges_e": {"Ta51": 0.09, "Ta52": -0.05, "Ta63": 0.03}, "work_function_eV": 4.57, "dipole_e_Å": 0.32}, {"state": "the leaving gas", "is": "a molecule of TaOCl₃", "lengths_Å": {"Ta65–Cl69": 2.27}, "bonded_neighbours_Å": {"Ta65": "O66 1.70, Cl67 2.27, Cl68 2.27, Cl69 2.27", "Cl69": "Ta65 2.27"}, "bader_charges_e": {"Ta65": 2.54, "Cl69": -0.55}, "homo_lumo_gap_eV": {"r²SCAN+rVV10": 5.18}}]}, "structures": {"about": "Positions in Å of the reacting groups and the atoms that hold them, with the vacuum along +z. The minima and saddles are r²SCAN+rVV10's. The slab is periodic in its plane, so two bonded atoms may be printed a cell apart.", "the path's start": "Ta49 3.79 5.45 12.88; Ta50 2.78 8.02 13.02; Ta51 5.78 0.10 12.90; Ta52 4.69 2.63 12.97; Ta53 6.69 5.45 12.93; Ta60 -0.87 2.69 13.01; Ta61 0.93 5.38 12.88; Ta62 -0.09 7.97 12.89; Ta63 2.93 -0.02 13.01; Ta64 1.94 2.53 12.81; Ta65 2.61 4.18 14.95; O66 0.85 3.76 14.26; Cl67 2.91 4.77 17.18; Cl68 5.28 4.32 14.80; Cl69 4.78 -1.38 14.73", "saddle 1": "Ta49 3.80 5.45 12.88; Ta50 2.80 8.01 13.00; Ta51 5.77 0.07 12.94; Ta52 4.70 2.62 12.96; Ta53 6.69 5.45 12.91; Ta60 -0.88 2.69 13.01; Ta61 0.93 5.38 12.88; Ta62 -0.10 7.96 12.92; Ta63 2.95 -0.03 12.93; Ta64 1.93 2.51 12.83; Ta65 2.62 4.20 14.95; O66 0.87 3.77 14.28; Cl67 2.95 4.82 17.17; Cl68 5.30 4.31 14.78; Cl69 4.49 -1.23 14.76", "saddle 2": "Ta49 3.79 5.43 12.89; Ta50 2.76 7.98 12.91; Ta51 5.83 0.05 12.99; Ta52 4.71 2.67 12.98; Ta53 6.67 5.44 12.91; Ta60 -0.88 2.69 13.01; Ta61 0.92 5.39 12.88; Ta62 -0.09 8.02 12.91; Ta63 2.88 -0.07 12.96; Ta64 1.91 2.50 12.81; Ta65 2.60 4.15 14.96; O66 0.84 3.76 14.26; Cl67 2.89 4.57 17.23; Cl68 5.25 4.35 14.82; Cl69 4.31 0.08 15.00", "saddle 3": "Ta49 3.78 5.46 12.86; Ta50 2.74 8.01 12.96; Ta51 5.74 0.01 12.94; Ta52 4.79 2.68 12.99; Ta53 6.66 5.44 12.92; Ta60 -0.84 2.71 13.01; Ta61 0.90 5.39 12.88; Ta62 -0.10 8.05 12.89; Ta63 2.87 -0.09 12.91; Ta64 1.94 2.56 12.86; Ta65 2.56 4.45 14.98; O66 0.85 3.78 14.28; Cl67 2.74 5.60 16.99; Cl68 5.20 4.38 14.87; Cl69 3.44 1.46 14.87", "the path's end": "Ta49 3.77 5.43 12.91; Ta50 2.74 7.97 12.93; Ta51 5.77 -0.01 12.92; Ta52 4.80 2.60 13.00; Ta53 6.66 5.46 12.91; Ta60 -0.85 2.70 13.01; Ta61 0.93 5.38 12.89; Ta62 -0.08 8.06 12.88; Ta63 2.93 -0.07 12.89; Ta64 1.92 2.56 12.82; Ta65 2.61 4.25 15.03; O66 0.84 3.78 14.28; Cl67 2.68 5.58 16.91; Cl68 5.30 4.35 14.85; Cl69 3.21 1.81 15.03"}, "notes_on_the_results": {"doubts": ["By intermediate 1, Ta54–Cl72 formed too. The equation doesn't show that, and the energies include it."]}, "run_times": ["search for an adatom's site with the learned potential PET-MAD and D3(BJ), 2 runs (72 atoms): 320 to 344 s each on 16 vCPUs (AMD EPYC, Intel Xeon).", "r²SCAN+rVV10 relaxation, with the learned potential PET-MAD choosing the steps, 14 runs (67 to 72 atoms): 213 to 1,369 s each on 16 vCPUs (AMD EPYC, AMD EPYC 9755, Intel Xeon, Intel Xeon 6975P-C, Intel Xeon Platinum 8488C).", "r²SCAN+rVV10 single point, with a search for lower electronic states, 25 runs (67 to 72 atoms): 1,919 to 6,281 s each on 16 vCPUs (AMD EPYC, AMD EPYC 9755, Intel Xeon, Intel Xeon 6975P-C).", "r²SCAN+rVV10 relaxations of a molecule in the DFT code, from several shapes and spins (5 atoms): 1,097 s on 8 vCPUs (Intel Xeon).", "starts for a second search with the learned potential PET-MAD and D3(BJ), 2 runs (72 atoms): 266 to 269 s each on 8 vCPUs (AMD EPYC).", "searches for saddles and their ends with a learned potential, and not DFT, 9 runs (72 atoms): 30 to 55 s each on one shared H100.", "single points on a second search's paths with the learned potential PET-MAD and D3(BJ), 2 runs (72 atoms): 63 to 74 s each on 4 vCPUs (Intel Xeon).", "search for the step's paths with the learned potential PET-MAD and D3(BJ), 2 runs (72 atoms): 1,036 to 1,355 s each on 16 vCPUs (AMD EPYC, Intel Xeon).", "r²SCAN+rVV10 search for saddles and their ends in the DFT code, with the learned potential PET-MAD choosing the steps, 2 runs (72 atoms): 6,619 to 10,762 s each on 16 vCPUs (AMD EPYC, AMD EPYC 9755).", "relaxations with the learned potential PET-MAD and D3(BJ) (67 atoms): 178 s on 8 vCPUs (Intel Xeon).", "r²SCAN+rVV10 relaxation of a molecule in the DFT code, with the learned potential PET-MAD choosing the steps, 2 runs (5 atoms): 47 to 52 s each on 8 vCPUs (AMD EPYC, Intel Xeon).", "r²SCAN+rVV10 single point of a molecule in the DFT code, with a search for lower electronic states, 2 runs (5 atoms): 69 to 124 s each on 8 vCPUs (AMD EPYC, Intel Xeon).", "rev-vdW-DF2 single point of a molecule in the DFT code, with a search for lower electronic states (5 atoms): 73 s on 8 vCPUs (Intel Xeon).", "RPBE single point of a molecule in the DFT code, with a search for lower electronic states (5 atoms): 70 s on 8 vCPUs (Intel Xeon).", "rev-vdW-DF2 single point, with a search for lower electronic states, 4 runs (72 atoms): 843 to 1,890 s each on 16 vCPUs (AMD EPYC, AMD EPYC 9755).", "RPBE single point, with a search for lower electronic states, 4 runs (72 atoms): 982 to 1,749 s each on 16 vCPUs (AMD EPYC 9755, Intel Xeon, Intel Xeon 6975P-C).", "rev-vdW-DF2 single points on 4 structures in the DFT code, with a search for lower electronic states (72 atoms): 4,133 s on 16 vCPUs (Intel Xeon).", "RPBE single points on 4 structures in the DFT code, with a search for lower electronic states (72 atoms): 3,291 s on 16 vCPUs (AMD EPYC).", "r²SCAN+rVV10 force constants by finite differences in the DFT code, 10 runs (67 to 72 atoms): 3,193 to 8,997 s each on 16 vCPUs (AMD EPYC, AMD EPYC 9755, Intel Xeon, Intel Xeon 6975P-C).", "r²SCAN+rVV10 force constants by finite differences in the DFT code (5 atoms): 253 s on 8 vCPUs (Intel Xeon).", "search for paths from an adatom's other sides with the learned potential PET-MAD and D3(BJ) (72 atoms): 834 s on 16 vCPUs (AMD EPYC).", "relaxations with a learned potential, and not DFT (72 atoms): 1 s on one shared H100.", "r²SCAN+rVV10 rough relaxation of a proposed saddle across its mode in the DFT code, with the learned potential PET-MAD choosing the steps, 10 runs (72 atoms): 318 to 466 s each on 16 vCPUs (AMD EPYC 9755).", "r²SCAN+rVV10 rough relaxation of a proposed minimum in the DFT code, with the learned potential PET-MAD choosing the steps, 8 runs (72 atoms): 386 to 929 s each on 16 vCPUs (AMD EPYC 9755).", "rev-vdW-DF2 single points on 5 structures in the DFT code, with a search for lower electronic states (72 atoms): 7,645 s on 16 vCPUs (AMD EPYC 9755).", "RPBE single points on 5 structures in the DFT code, with a search for lower electronic states (72 atoms): 8,297 s on 16 vCPUs (AMD EPYC 9755)."]}